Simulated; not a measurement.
{"formula": "BN", "space_group": "P6_3/mmc", "property": "a dopant's or impurity's charge states, levels and formation energy", "of": {"defect": "Cd on B's site"}, "series": ["Guests on B's site in BN (P6_3/mmc)", "Cd on B's site in different crystals"], "results": {"r²SCAN+rVV10": {"method": {"name": "r²SCAN+rVV10 supercell at one k-point, searched from several starting structures in PBEsol, corrected for its size, and set against HSE06's band edges", "program": "VASP 6.6.1 for the supercells and the alignment of the band edges, and our DFT code for the host's permittivities, gap in HSE06 and competing phases, with our own scripts for the search, the relaxations and the size correction", "known_error": "As it's run here, 23 levels of single acceptors were 0.20 eV from measured ones on average, or 48% of their mean depth, and mostly too deep. It gave no value for 1 more, which may be the harder ones. The tests of the method as it's run here weren't blind: the calculation, and our rules for which values count, were refined after results on those cases had been seen, though nothing was fitted to them. With earlier builds and no larger supercell, a blind test missed our pass mark on 15 acceptors, whose depths were 0.20 eV from measured ones on average (75% of the mean depth), and mostly too large. Formation energies were checked only for 8 interstitial 3d metals in Si, and were 0.43 eV (16%) from measured ones on average, and mostly too low.", "formation_energies": "They are VASP's, and aren't shifted to our DFT code's, since no repeat in that code gave one. Only one of the host's elements is set by our DFT code's formation energy of the host. VASP's PAW files here are lighter, and on 247 binary compounds such files' formation energies differed from our DFT code's by 2% on average, but by up to 0.6 eV an ion in oxides."}, "values": {"stable_charges": null, "transition_levels": null, "formation_energy_with_fermi_level_at_valence_band_top_eV": null, "formation_energy_with_fermi_level_in_mid_gap_eV": null}}, "HSE06": {"method": {"name": "HSE06 supercell at one k-point, with the atoms relaxed from where r²SCAN+rVV10 left them after a search in PBEsol, and corrected for its size", "program": "Our DFT code, after the semilocal runs in VASP 6.6.1, with our own scripts for the search, the relaxations and the size correction", "known_error": "As it's run here, 22 levels of single acceptors were 0.12 eV from measured ones on average, or 29% of their mean depth. It gave no value for 2 more, which may be the harder ones. The tests of the method as it's run here weren't blind: the calculation, and our rules for which values count, were refined after results on those cases had been seen, though nothing was fitted to them."}, "values": {"stable_charges": null, "transition_levels": null}}, "DD-RSH-CAM": {"method": {"name": "DD-RSH-CAM supercell at one k-point, with the atoms relaxed from where r²SCAN+rVV10 left them after a search in PBEsol, and corrected for its size", "program": "Our DFT code, after the semilocal runs in VASP 6.6.1, with our own scripts for the search, the relaxations and the size correction", "known_error": "As it's run here, 20 levels of single acceptors were 0.53 eV from measured ones on average, or 122% of their mean depth, and mostly too deep. We count that as a miss. It gave no value for 4 more, which may be the harder ones. The tests of the method as it's run here weren't blind: the calculation, and our rules for which values count, were refined after results on those cases had been seen, though nothing was fitted to them."}, "values": {"stable_charges": null, "transition_levels": null}}}, "explaining_quantities": {"about": "These are for the first supercell, and the charges that came out stable, except those whose energy is only an estimate. Each functional relaxes from the last one's structure, and stops once it's predicted to gain under 8 meV more (16 in r²SCAN, after its first step), so distances may be a few hundredths of an Å off its own minimum, or still the last one's. One k-point can split bonds that should be equal, by as much as 6% for a soft centre in a narrow gap, and so a splitting of that size doesn't show a real distortion. A guest's move off its site may be false too. Orbitals are Kohn–Sham ones at the supercell's one k-point, which misses the band edges, and count from that functional's own valence-band top with no correction for the cell's charge, so they aren't transition levels. The nearest atoms needn't all be bonded.", "host_band_edges_on_r²SCAN+rVV10's_structure_with_the_mean_potentials_aligned": {"r²SCAN+rVV10": {"valence_band_top_eV": 0.0, "conduction_band_bottom_eV": 4.76}, "HSE06": {"valence_band_top_eV": -0.55, "conduction_band_bottom_eV": 4.96}}, "r²SCAN+rVV10": {"moments_and_shares": "within VASP's atomic spheres", "nearest_atoms_of_the_replaced_atom_Å": {"N": [1.44, 1.44, 1.44]}, "by_charge": {"+1": {"is_settled": false, "nearest_atoms_Å": {"N": [2.17, 2.18, 2.18, 2.21], "B": [2.64, 2.65, 2.66]}, "guest_off_its_site_Å": 1.36, "largest_move_of_a_host_atom_Å": 0.31, "the_cell's_moment_μB": 2, "moment_on_the_guest_μB": 0.02, "highest_filled_orbital": {"eV": -0.05, "percent_on_the_guest": 2}, "lowest_empty_orbital": {"eV": 1.15}}, "0": {"is_settled": false, "nearest_atoms_Å": {"N": [2.07, 2.16, 2.16, 2.28]}, "guest_off_its_site_Å": 1.29, "largest_move_of_a_host_atom_Å": 0.35}, "-1": {"is_settled": false, "nearest_atoms_Å": {"N": [2.07, 2.08, 2.14, 2.34]}, "guest_off_its_site_Å": 1.23, "largest_move_of_a_host_atom_Å": 0.5, "the_cell's_moment_μB": 0, "highest_filled_orbital": {"eV": 1.79, "percent_on_the_guest": 8}, "lowest_empty_orbital": {"eV": 4.72, "percent_on_the_guest": 32}}, "-2": {"is_settled": false, "nearest_atoms_Å": {"N": [2.14, 2.14, 2.43, 2.59], "B": [2.46, 2.58, 2.59]}, "guest_off_its_site_Å": 1.17, "largest_move_of_a_host_atom_Å": 1.16, "the_cell's_moment_μB": 1, "moment_on_the_guest_μB": 0.21, "highest_filled_orbital": {"eV": 2.87, "percent_on_the_guest": 38}, "lowest_empty_orbital": {"eV": 3.86, "percent_on_the_guest": 37}}}}, "HSE06": {"moments_and_shares": "Hirshfeld's and Voronoi's, in our DFT code", "nearest_atoms_of_the_replaced_atom_Å": {"N": [1.44, 1.44, 1.44]}, "by_charge": {"+1": {"is_settled": false, "nearest_atoms_Å": {"N": [2.14, 2.14, 2.15, 2.19], "B": [2.64, 2.64, 2.65]}, "guest_off_its_site_Å": 1.32, "largest_move_of_a_host_atom_Å": 0.25, "the_cell's_moment_μB": 2, "moment_on_the_guest_μB": 0.08, "highest_filled_orbital": {"eV": -0.03, "percent_on_the_guest": 1}, "lowest_empty_orbital": {"eV": 1.92, "percent_on_the_guest": 4}}, "0": {"is_settled": false, "nearest_atoms_Å": {"N": [2.08, 2.09, 2.16, 2.24]}, "guest_off_its_site_Å": 1.23, "largest_move_of_a_host_atom_Å": 0.24, "the_cell's_moment_μB": 1, "moment_on_the_guest_μB": 0.05, "highest_filled_orbital": {"eV": 1.16, "percent_on_the_guest": 6}, "lowest_empty_orbital": {"eV": 2.43}}, "-1": {"is_settled": false, "nearest_atoms_Å": {"N": [2.06, 2.07, 2.11, 2.3]}, "guest_off_its_site_Å": 1.19, "largest_move_of_a_host_atom_Å": 0.47, "the_cell's_moment_μB": 0, "highest_filled_orbital": {"eV": 1.59, "percent_on_the_guest": 7}, "lowest_empty_orbital": {"eV": 5.62, "percent_on_the_guest": 11}}, "-2": {"is_settled": false, "nearest_atoms_Å": {"N": [2.1, 2.1, 2.39, 2.58], "B": [2.48, 2.58, 2.59]}, "guest_off_its_site_Å": 1.08, "largest_move_of_a_host_atom_Å": 1.14, "the_cell's_moment_μB": 1, "moment_on_the_guest_μB": 0.33, "highest_filled_orbital": {"eV": 3.26, "percent_on_the_guest": 29}, "lowest_empty_orbital": {"eV": 4.75, "percent_on_the_guest": 26}}}}, "DD-RSH-CAM": {"moments_and_shares": "Hirshfeld's and Voronoi's, in our DFT code", "nearest_atoms_of_the_replaced_atom_Å": {"N": [1.44, 1.44, 1.44]}, "by_charge": {"+1": {"is_settled": false, "nearest_atoms_Å": {"N": [2.15, 2.15, 2.15, 2.2], "B": [2.65, 2.65, 2.66]}, "guest_off_its_site_Å": 1.31, "largest_move_of_a_host_atom_Å": 0.25, "the_cell's_moment_μB": 2, "moment_on_the_guest_μB": 0.06, "highest_filled_orbital": {"eV": 0.08, "percent_on_the_guest": 2}, "lowest_empty_orbital": {"eV": 3.4, "percent_on_the_guest": 4}}, "0": {"is_settled": false, "nearest_atoms_Å": {"N": [2.08, 2.08, 2.19, 2.24]}, "guest_off_its_site_Å": 1.21, "largest_move_of_a_host_atom_Å": 0.26, "the_cell's_moment_μB": 1, "moment_on_the_guest_μB": 0.04, "highest_filled_orbital": {"eV": 1.01, "percent_on_the_guest": 6}, "lowest_empty_orbital": {"eV": 4.03}}, "-1": {"is_settled": false, "nearest_atoms_Å": {"N": [2.05, 2.07, 2.1, 2.31]}, "guest_off_its_site_Å": 1.16, "largest_move_of_a_host_atom_Å": 0.44, "the_cell's_moment_μB": 0, "highest_filled_orbital": {"eV": 1.42, "percent_on_the_guest": 6}, "lowest_empty_orbital": {"eV": 6.87, "percent_on_the_guest": 11}}, "-2": {"is_settled": false, "nearest_atoms_Å": {"N": [2.11, 2.11, 2.38, 2.58], "B": [2.51, 2.6, 2.61]}, "guest_off_its_site_Å": 1.06, "largest_move_of_a_host_atom_Å": 1.13, "the_cell's_moment_μB": 1, "moment_on_the_guest_μB": 0.35, "highest_filled_orbital": {"eV": 3.58, "percent_on_the_guest": 31}, "lowest_empty_orbital": {"eV": 6.02, "percent_on_the_guest": 27}}, "-3": {"is_settled": false, "nearest_atoms_Å": {"N": [2.16, 2.16, 2.43, 2.7], "B": [2.27, 2.57, 2.58]}, "guest_off_its_site_Å": 1.07, "largest_move_of_a_host_atom_Å": 1.18, "the_cell's_moment_μB": 0, "highest_filled_orbital": {"eV": 3.57, "percent_on_the_guest": 26}, "lowest_empty_orbital": {"eV": 7.05, "percent_on_the_guest": 1}}}}}, "structure": {"host": {"relaxed_in": "r²SCAN+rVV10", "relaxed_by": "our DFT code", "cell": {"a": 2.501, "c": 6.529}, "sites": [["B", "2c", "1/3", "2/3", 0.25], ["N", "2d", "1/3", "2/3", 0.75]], "starting_structure": "a measured one from the Crystallography Open Database"}, "defect_in_r²SCAN+rVV10": {"supercell_vectors_Å": [[3.751, -6.497, 6.529], [-7.502, 0.0, 6.529], [-5.001, -8.662, 0.0]], "the_16_nearest_atoms_from_the_guest_by_charge_Å": {"+1, not settled": [["N", -0.02, 1.58, 1.49], ["N", -1.39, -0.78, 1.48], ["N", 1.36, -0.79, 1.51], ["N", -0.02, 0.0, -2.21], ["B", 1.27, -0.74, -2.2], ["B", -0.02, 1.49, -2.2], ["B", -1.3, -0.74, -2.2], ["B", 1.24, -2.21, 1.52], ["B", 2.53, 0.01, 1.53], ["B", 1.26, 2.19, 1.54], ["B", -1.27, -2.2, 1.53], ["B", -2.56, 0.02, 1.5], ["B", -1.3, 2.2, 1.51], ["N", 2.49, 0.0, -2.08], ["N", 1.23, -2.17, -2.09], ["N", 1.23, 2.17, -2.09]], "0, not settled": [["N", 1.57, -0.86, -1.04], ["N", 0.14, 1.52, -1.53], ["N", -1.21, -0.81, -1.6], ["N", 0.17, -0.06, 2.27], ["B", -1.11, -0.8, 2.26], ["B", 0.17, 1.42, 2.27], ["B", 1.45, -0.8, 2.23], ["B", -2.38, -0.05, -1.52], ["B", -1.12, 2.15, -1.48], ["B", -1.08, -2.22, -1.46], ["B", 1.43, 2.11, -1.4], ["B", 1.47, -2.23, -1.26], ["B", 2.71, -0.1, -1.24], ["N", -2.36, 1.4, -1.47], ["N", -2.33, -0.06, 2.17], ["N", -1.08, 2.11, 2.17]], "-1, not settled": [["N", 1.68, -0.77, -0.93], ["N", 0.25, 1.66, -1.23], ["N", -1.11, -0.72, -1.68], ["N", 0.27, 0.07, 2.32], ["B", -1.01, -0.67, 2.31], ["B", -2.26, 0.04, -1.48], ["B", -1.02, -2.09, -1.45], ["B", 0.27, 1.53, 2.29], ["B", -0.98, 2.28, -1.33], ["B", 1.54, -0.67, 2.27], ["B", 1.56, -2.12, -1.21], ["B", 1.49, 2.26, -1.21], ["B", 2.79, 0.03, -1.11], ["N", -2.25, 1.52, -1.37], ["N", 0.27, -2.82, -1.31], ["N", -2.24, 0.07, 2.22]], "-2, not settled": [["N", 0.45, 1.87, -0.94], ["N", 1.84, -0.54, -0.95], ["N", -0.99, -0.56, -2.15], ["B", -0.76, -0.44, 2.3], ["B", -0.81, -1.89, -1.56], ["B", -2.05, 0.26, -1.56], ["N", 0.51, 0.29, 2.52], ["B", 1.78, -1.89, -1.2], ["B", -0.75, 2.5, -1.19], ["N", 0.48, -2.6, -1.37], ["N", -2.01, 1.73, -1.37], ["B", 1.76, -0.44, 2.42], ["B", 0.5, 1.74, 2.43], ["N", -0.76, -1.89, 2.37], ["B", 1.7, 2.46, -0.96], ["B", 2.99, 0.25, -0.96]]}}}, "notes": {"on all the methods": ["Charges from +1 to −3 were calculated, in a supercell of 96 atoms whose images lie 9.9 Å apart. There, at one mean-value k-point, away from Γ, VASP relaxed 16 defect structures with PBEsol, and then, with r²SCAN+rVV10, the best at each charge that the defect held. A relaxation stops, often at its first step in the second functional, once it is predicted to gain under 4 meV more in the first or 8 meV in the second (16 after its first step), and that gain is counted. One that runs out of steps may have up to 50 meV left. The size correction (after Kumagai and Oba) uses a static permittivity of 3.2 to 6.3 by axis.", "At a charge of +1 at least one starting structure didn't settle, or moved atoms too far out for this cell, and is left out. Each layer's mean position in its plane was held, since in a supercell one defect can make whole layers slide, as it couldn't in a large crystal.", "Only the nearest neighbours are listed, so longer bonds may be left out.", "Every value leaves out spin–orbit coupling, which in r²SCAN+rVV10 hardly changes the host's gap.", "The host was relaxed with its symmetry kept. On a coarser k-mesh that both codes took, VASP's gap with the supercell's PAW files differs from our DFT code's in HSE06 by −0.008 eV (−0.1%), and in DD-RSH-CAM by −0.008 eV (−0.1%).", "DD-RSH-CAM's share of exact exchange comes from the electronic permittivity in r²SCAN, and wasn't made self-consistent. Fitted to the screening in the random-phase approximation on r²SCAN's bands, its inverse range is 1.42 Å⁻¹.", "The search can miss a lower structure. In the quickest 59 settled defects of a random sample, twelve further random starting structures at each charge that they held lowered the least energy at some Fermi level by over 0.1 eV in 8, in r²SCAN's first supercell, and by up to 1.3 eV (26% of that gap). This record's search had no such random structures.", "To scale any error here, 0.1 eV is 1.8% of this crystal's gap in HSE06. The tests and other runs of ours that the methods' notes cite mostly used earlier builds of the programs."], "on r²SCAN+rVV10": ["The band edges are HSE06's, by our DFT code, 5.5 eV apart, with the top placed by VASP. Aligned by the mean electrostatic potential, HSE06's valence-band top lies 0.55 eV below r²SCAN+rVV10's, and its conduction-band bottom 0.21 eV above r²SCAN+rVV10's, whose gap is 4.76 eV with the supercell's settings. Unless it is said below, a deep level stays put while those edges move, so its depth changes by that edge's shift.", "The defect's levels aren't settled, since at a charge of +1 a run didn't finish or didn't settle.", "The study goes on without counting those runs of the defect, so none of the numbers below is settled. As the Fermi level rises through the gap, the defect's charge goes from +1 to 0, then −1, then −2. (+1/0) isn't settled: it comes out 0.98 eV above the valence-band top and 4.53 eV below the conduction-band bottom, but would move towards the trapped hole's level by as much as that one is too deep. The crossing (+1/−1) doesn't depend on that, and lies 1.96 eV above the valence-band top. (0/−1) lies 2.94 eV above the valence-band top and 2.58 eV below the conduction-band bottom: its hole traps itself on and around one N (one with 2 B and 1 Cd neighbours). That comes from the closed shell's own orbital, counted from the band edge, which avoids the self-interaction that spreads such a carrier. This level moves with that edge, so HSE06's shift is no part of its depth. (−1/−2) lies 5.00 eV above the valence-band top and 0.51 eV below the conduction-band bottom.", "At a charge of −1, it has 4 N at 2.07 to 2.34 Å, where B had 3 N at 1.44 Å, and lies 1.2 Å off the site. At a charge of −2, with one unpaired electron and 40% of the atoms' spin on one Cd, it has 4 N at 2.14 to 2.59 Å and 3 B at 2.46 to 2.59 Å, where B had 3 N at 1.44 Å and 2 B at 2.50 Å, and lies 1.2 Å off the site, and one N atom has moved 1.2 Å off its site. At a charge of +1, with two unpaired electrons and 79% of the atoms' spin on three N, it has 4 N at 2.17 to 2.21 Å and 1 B at 2.64 Å, where B had 3 N at 1.44 Å, and lies 1.4 Å off the site. At a charge of 0 the defect has the trapped hole. 39% of its orbital is on one N, with 32% on another N nearby. The first N's 2 bonds to B, of 1.38 Å, lengthen by 0.03 Å, and its bond to Cd, of 2.08 Å, lengthens by 0.07 Å. The N moves 0.19 Å relative to those neighbours.", "Formation energy, not settled: 6.64 eV with the Fermi level in mid-gap (5.66 eV at the valence-band top and 3.55 eV at the conduction-band bottom), under the conditions of growth that favour the defect most, with chemical potentials, counted from the elements at 0 K, of 0.00 eV for Cd and −1.77 eV for B, in equilibrium with elemental Cd and N₂ gas at 1000 K and 1 bar.", "At a charge of 0 the defect can capture an electron from the conduction-band bottom, which frees 2.58 eV. Its luminescence isn't settled, since its levels aren't, so these numbers are only for information. The atoms then move, by 2.3 amu^½ Å in mass-weighted distance, and give 0.41 eV to phonons, so the emission peaks at 2.17 eV. Of that relaxation, 0.14 eV is the correction for the cell's size, mostly for the ions' polarisation beyond it. The motion and its forces are only those within the cell. By the forces that set off that motion, the phonons' mean energy is 135 meV, and so the Huang–Rhys factor is 3.0. That makes the band 0.55 eV wide at half its height in the cold, and 0.56 eV at 300 K. The two states' parabolas cross 2.9 eV up, which is the classical barrier to capture without light. Any error in HSE06's gap passes into these energies.", "The chemical potentials rest on energies at 0 K in r²SCAN+rVV10, by our DFT code, of the elements, the host and any competing phases, each relaxed within its symmetry and searched for lower magnetic states in small cells. Those phases were picked from lists of known and predicted crystals by earlier calculations and learned potentials' estimates, so one may have been missed. Unmeasured cells that seem to be only the host with a little of the guest weren't counted."], "on HSE06": ["The defect's levels aren't settled, since at a charge of +1 a run didn't finish or didn't settle. The study goes on without counting those runs of the defect, so none of the numbers below is settled.", "Our DFT code then relaxed the perfect cell and six of the defect's structures in HSE06, on the same lattice but without dispersion forces. The perfect cell's atoms hardly moved. The valence-band top is the perfect cell's highest level, moved by HSE06's step from its k-point to the true top, and the gap of 5.5 eV is HSE06's by our DFT code.", "At each structure's end our DFT code searched for a lower electronic state, with the net spin free. The atoms were held in that search, so it can miss a state that is lower only once they have moved. For the states that count it found none more than 0.03 eV lower.", "Counting from the valence-band top, the study from r²SCAN+rVV10's energies, in the same gap, has (+1/0) unsettled at 0.98 eV; (0/−1) at 2.94 eV; (−1/−2) at 5.00 eV. That study's energy at a charge of 0 isn't plain r²SCAN's, whose self-interaction tends to spread a carrier. The trapped hole's energy is taken from its orbital, as calculated in the same structure without that carrier.", "At a charge of −1, it has 4 N at 2.06 to 2.30 Å, where B had 3 N at 1.44 Å, and lies 1.2 Å off the site. At a charge of 0, with one unpaired electron and 55% of the atoms' spin on one N, it has 4 N at 2.08 to 2.24 Å, where B had 3 N at 1.44 Å, and lies 1.2 Å off the site. At a charge of −2, with one unpaired electron and 34% of the atoms' spin on one Cd, it has 3 N at 2.10 to 2.39 Å and 1 B at 2.48 Å, where B had 3 N at 1.44 Å, and lies 1.1 Å off the site, and one N atom has moved 1.1 Å off its site. At a charge of +1, with two unpaired electrons and 74% of the atoms' spin on three N, it has 4 N at 2.14 to 2.19 Å, where B had 3 N at 1.44 Å, and lies 1.3 Å off the site.", "The defect's own relaxation in HSE06 gained 0.03 eV at +1, 0.10 eV at 0, 0.03 eV at −1, 0.05 eV at −2 and 0.04 eV at −3. With self-interaction taken out, the study in r²SCAN traps a hole 2.94 eV from the valence-band top, at a charge of 0. Methods can differ by half an eV or more on such a carrier, even on one structure.", "At a charge of 0 the defect can capture an electron from the conduction-band bottom, which frees 3.20 eV. Its luminescence isn't settled, since its levels aren't, so these numbers are only for information. The atoms then move, by 3.2 amu^½ Å in mass-weighted distance, and give 0.50 eV to phonons, so the emission peaks at 2.70 eV. Of that relaxation, 0.14 eV is the correction for the cell's size, mostly for the ions' polarisation beyond it. The motion and its forces are only those within the cell. By the forces that set off that motion, the phonons' mean energy is 137 meV, and so the Huang–Rhys factor is 3.6. That makes the band 0.61 eV wide at half its height in the cold, and 0.62 eV at 300 K. The two states' parabolas cross 3.7 eV up, which is the classical barrier to capture without light. Any error in HSE06's gap passes into these energies."], "on DD-RSH-CAM": ["The defect's levels aren't settled, since at a charge of +1 a run didn't finish or didn't settle. The study goes on without counting those runs of the defect, so none of the numbers below is settled.", "Our DFT code then relaxed the perfect cell and six of the defect's structures in DD-RSH-CAM, on the same lattice but without dispersion forces. The perfect cell's atoms hardly moved. The valence-band top is the perfect cell's highest level, moved by DD-RSH-CAM's step from its k-point to the true top, and the gap of 6.7 eV is DD-RSH-CAM's by our DFT code. DD-RSH-CAM's share of exact exchange falls from 100% at short range to 26% at long range, which is the inverse of the crystal's electronic permittivity, and is half way between at 0.3 Å.", "At each structure's end our DFT code searched for a lower electronic state, with the net spin free. The atoms were held in that search, so it can miss a state that is lower only once they have moved. For the states that count it found none more than 0.03 eV lower.", "Counting from the valence-band top, the study from r²SCAN+rVV10's energies, in HSE06's gap of 5.5 eV, has (+1/0) unsettled at 0.98 eV; (0/−1) at 2.94 eV; (−1/−2) at 5.00 eV. That puts (0/−1) 2.58 eV and (−1/−2) 0.51 eV below HSE06's conduction-band bottom. That study's energy at a charge of 0 isn't plain r²SCAN's, whose self-interaction tends to spread a carrier. The trapped hole's energy is taken from its orbital, as calculated in the same structure without that carrier.", "At a charge of −1, it has 4 N at 2.05 to 2.31 Å, where B had 3 N at 1.44 Å, and lies 1.2 Å off the site. At a charge of 0, with one unpaired electron and 66% of the atoms' spin on one N, it has 4 N at 2.08 to 2.24 Å, where B had 3 N at 1.44 Å, and lies 1.2 Å off the site. At a charge of −2, with one unpaired electron and 35% of the atoms' spin on one Cd, it has 3 N at 2.11 to 2.38 Å and 1 B at 2.51 Å, where B had 3 N at 1.44 Å, and lies 1.1 Å off the site, and one N atom has moved 1.1 Å off its site. At a charge of +1, with two unpaired electrons and 78% of the atoms' spin on three N, it has 4 N at 2.15 to 2.20 Å, where B had 3 N at 1.44 Å, and lies 1.3 Å off the site. At a charge of −3, it has 3 N at 2.16 to 2.43 Å and 3 B at 2.27 to 2.58 Å, where B had 3 N at 1.44 Å and 2 B at 2.50 Å, and lies 1.1 Å off the site, and one N atom has moved 1.2 Å off its site.", "The defect's own relaxation in DD-RSH-CAM gained 0.04 eV at +1, 0.21 eV at 0, 0.08 eV at −1, 0.11 eV at −2 and 0.09 eV at −3. With self-interaction taken out, the study in r²SCAN traps a hole 2.94 eV from the valence-band top, at a charge of 0. Methods can differ by half an eV or more on such a carrier, even on one structure.", "At a charge of 0 the defect can capture an electron from the conduction-band bottom, which frees 3.74 eV. Its luminescence isn't settled, since its levels aren't, so these numbers are only for information. The atoms then move, by 2.4 amu^½ Å in mass-weighted distance, and give 0.62 eV to phonons, so the emission peaks at 3.11 eV. Of that relaxation, 0.14 eV is the correction for the cell's size, mostly for the ions' polarisation beyond it. The motion and its forces are only those within the cell. By the forces that set off that motion, the phonons' mean energy is 138 meV, and so the Huang–Rhys factor is 4.5. That makes the band 0.69 eV wide at half its height in the cold, and 0.69 eV at 300 K. The two states' parabolas cross 3.9 eV up, which is the classical barrier to capture without light. Any error in DD-RSH-CAM's gap passes into these energies."]}, "run_times": ["HSE06 single point, with a search for lower states, in our DFT code (96 atoms): 127 s on 8 vCPUs (AMD EPYC).", "HSE06 relaxation, with a search for lower states, in our DFT code, 5 runs (96 atoms): 59 to 1,407 s each on 8 vCPUs (AMD EPYC, Intel Xeon).", "HSE06 band edges of the host in our DFT code (4 atoms): 4 s on 16 vCPUs (AMD EPYC).", "HSE06 relaxation, with a search for lower states, in our DFT code, 3 runs (96 atoms): 12 to 21 s each on one H200.", "DD-RSH-CAM single point, with a search for lower states, in our DFT code (96 atoms): 214 s on 8 vCPUs (AMD EPYC).", "DD-RSH-CAM relaxation, with a search for lower states, in our DFT code, 6 runs (96 atoms): 92 to 2,149 s each on 8 vCPUs (AMD EPYC, Intel Xeon).", "DD-RSH-CAM band edges of the host in our DFT code (4 atoms): 5 s on 16 vCPUs (AMD EPYC).", "DD-RSH-CAM relaxation, with a search for lower states, in our DFT code, 2 runs (96 atoms): 39 to 44 s each on one H200.", "HSE06 single point, with a search for lower states, in our DFT code (96 atoms): 8 s on one H200.", "DD-RSH-CAM single point, with a search for lower states, in our DFT code (96 atoms): 10 s on one H200."]}